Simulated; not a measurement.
{"formula": "Al2SiTe", "space_group": "I-42d", "property": "point defect", "of": {"defect": "F on Te's site"}, "method": {"name": "HSE06 supercell at one k-point, with the atoms held where r²SCAN+rVV10 left them after a search in PBEsol, and corrected for its size", "program": "VASP 6.6.1, with our DFT code for the band gap and the permittivities, and pydefect 0.10.1 for the correction"}, "notes": ["Charges from +1 to −1 were calculated, in a supercell of 48 atoms whose images lie 11.1 Å apart. There, at one mean-value k-point, away from Γ, VASP relaxed eleven defect structures with PBEsol, and then, with r²SCAN+rVV10, the best at each charge that the defect held. A relaxation stops, often at its first step in the second functional, once it is predicted to gain under 4 meV more in the first or 8 meV in the second, and that gain is counted. One that runs out of steps may have up to 50 meV left. The size correction (after Kumagai and Oba) uses a static permittivity of 11.5 to 12.1 by axis.", "Only the nearest neighbours are listed, so longer bonds may be left out.", "The remaining notes are on the crystal's structure and ground state.", "The gap in r²SCAN+rVV10 is typically 20 to 30% too narrow, by our tests.", "With spin–orbit coupling a gap in r²SCAN+rVV10 is usually too narrow, so it needn't be nearer the real one than the gap without."], "values": {"host_band_gap_eV": 1.58, "stable_charges": [1, -1], "transition_levels": [{"charges": "+1/-1", "above_valence_band_eV": 1.1, "below_conduction_band_eV": 0.49}]}, "structure": {"cell": {"a": 5.941, "c": 11.883}, "sites": [["Al", "8d", 0.2047, 0.25, 0.125], ["Si", "4a", 0, 0, 0], ["Te", "4b", 0, 0, 0.5]], "relaxed_in": "r²SCAN+rVV10", "starting_structure": "a calculated one from the Alexandria database"}, "ground_state": {"method": "r²SCAN+rVV10", "program": "our DFT code", "energy_above_hull_meV_per_atom": 41, "magnetic_order": "none"}, "notes_on_the_results": {"notes": ["VASP then ran HSE06 on three of the defect's structures and on the perfect cell, with the atoms held. Those are the states that were stable in r²SCAN or might become so, and the hybrid hasn't tested any other charge. The valence-band top is the perfect cell's highest level, moved by r²SCAN's step from its k-point to the true top, and the gap of 1.6 eV is HSE06's by our DFT code. These values leave out spin–orbit coupling, which narrows the ground state's gap by 0.12 eV.", "As the Fermi level rises through the gap, the defect's charge goes from +1 to −1. (+1/−1) lies 1.10 eV above the valence-band top and 0.49 eV below the conduction-band bottom. It takes more than one electron at once (negative U), and there the charge 0 lies 0.14 eV higher.", "Counting from the valence-band top, the study from r²SCAN+rVV10's energies, in the same gap, has (+1/−1) at 1.01 eV.", "At a charge of +1, it has 2 Al at 1.91 Å, where Te had 4 Al at 2.74 Å (of which 2 Al are now 3.89 to 3.94 Å away), and lies 1.1 Å off the site. At a charge of −1, it has 2 Al at 1.89 Å, where Te had 4 Al at 2.74 Å (of which 2 Al are now 3.28 to 3.41 Å away), and lies 1.3 Å off the site, and 2 Al atoms have moved 0.6 to 0.8 Å towards the defect's site."], "on_the_method": {"known_error": "Twenty donors' levels were 0.13 eV from measured ones on average, but the eight deeper than 0.1 eV were 0.3 off and the worst 1.2."}}, "run_times": {"this_property": ["Our DFT code, r²SCAN single point, 2 runs (8 atoms): 4 s (75 k-points) and 9 s (200 k-points) on 4 vCPUs.", "Our DFT code, r²SCAN single point with band energies, 3 runs (8 atoms, 75 k-points): from 5 s (bands at 6 k-points) to 8 s (bands at 22 k-points) on 4 vCPUs, summing to 20 s.", "Our DFT code, HSE06 single point with band energies (8 atoms, 75 k-points, bands at 3 k-points): 58 s on 16 vCPUs (AMD EPYC).", "Our DFT code, r²SCAN single point with band energies (8 atoms, 5×5×5 k-mesh, bands at 4 k-points): 7 s on 4 vCPUs (AMD EPYC).", "Our DFT code, r²SCAN DFPT Γ-point phonons, permittivity and Born charges with their ground state (8 atoms, 147 k-points, 8×8×8 k-mesh for the density and further k-points of its own for the field's response): 28 s on 16 vCPUs (AMD EPYC).", "pydefect, finite-size charge corrections, 12 runs: 2 to 3 s each on 4 vCPUs, summing to 27 s.", "Its runs, timed or not, include those on the perfect crystal, and the semilocal search for the defect's structures."]}}